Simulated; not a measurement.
{"formula": "AmSiF7", "space_group": "P2_1", "property": "magnetic ground state among collinear orders", "method": {"name": "r²SCAN", "program": "dft", "known_error": "On compounds of Ce, Yb and the actinides in our tests, it told rightly whether a magnet has a net moment or is an antiferromagnet in 29 of 41, and gave moments to 30 of 43 that have no magnetic order."}, "notes": ["The moments are spins alone, and a site's is that within a sphere whose radius is about 0.4 of its atom's shortest bond.", "The values with spin–orbit coupling rest on a further run, with no atom moved and the spins started along c. All the others leave it out.", "Nearly all the compounds of Am from which the hull is built are copies of like elements' compounds, so a missing competing phase is likelier than usual.", "A partly filled 5f shell has several states in r²SCAN, and a calculation can end in one that is up to 0.1 eV per atom above the lowest, with another gap and another ranking of the magnetic orders. In our tests against measurement, r²SCAN bound trivalent americium too weakly, by about 0.8 eV for each Am atom, and tetravalent by 0.4. So it can make americium divalent where it really isn't.", "The moments on americium are the spins alone, without the orbital moment. In trivalent americium, the usual kind, the orbital moment cancels the spin, so americium may really have no moment.", "r²SCAN puts the filled 5f levels of americium too high and the empty ones too low, so the real gap may be much wider than r²SCAN's, as it was by 1.5 to 2 eV in our tests of three dioxides.", "The ground state's two gaps alone don't show whether spin–orbit coupling has inverted the bands.", "With spin–orbit coupling a gap in r²SCAN is usually too narrow, unless the bands are inverted, so it needn't be nearer the real one than the gap without."], "caution": "Some of these results are doubtful; see the notes after them.", "structure": {"cell": {"a": 6.046, "b": 5.108, "c": 7.857, "beta": 101.75}, "sites": [["Am", "2a", 0.1633, 0, 0.1884], ["Si", "2a", 0.3067, 0.0153, 0.7188], ["F", "2a", 0.1069, 0.7827, 0.7146], ["F", "2a", 0.1041, 0.588, 0.0543], ["F", "2a", 0.1039, 0.2492, 0.6948], ["F", "2a", 0.2713, -0.0011, 0.5002], ["F", "2a", 0.3428, 0.0353, 0.938], ["F", "2a", 0.4976, 0.751, 0.2773], ["F", "2a", 0.4881, 0.2871, 0.2615]], "relaxed_in": "r²SCAN", "starting_structure": "a guess, made by putting other elements into another crystal's structure, with its cell estimated from like compounds, by learned potentials and a fit to DFT's volumes"}, "values": {"magnetic_order": "ferromagnetic", "kind_of_order_is_decided_in_this_method": false, "net_moment_μB_per_formula_unit": 6.0, "magnetisation_T": 0.59, "site_moments_μB": {"Am": 5.4}, "with_spin_orbit": {"sizes_of_spin_moments_μB": {"Am": 5.23}, "net_spin_moment_μB_per_formula_unit": 5.84}, "without_it_on_the_same_k_points": {"sizes_of_spin_moments_μB": {"Am": 5.4}, "net_spin_moment_μB_per_formula_unit": 6.0}, "list_of_orders": [{"order": "spins opposed in none of the Am–Am pairs at 4.10 Å, all at 6.05 Å and none at 6.19 Å", "energy_meV_per_magnetic_atom": 0.0}, {"order": "parallel spins", "energy_meV_per_magnetic_atom": 0}, {"order": "spins opposed in none of the Am–Am pairs at 4.10 Å, none at 6.05 Å and all at 6.19 Å", "energy_meV_per_magnetic_atom": 0.0}, {"order": "spins opposed in none of the Am–Am pairs at 4.10 Å, all at 6.05 Å and all at 6.19 Å", "energy_meV_per_magnetic_atom": 0.2}, {"order": "spins opposed in all of the Am–Am pairs at 4.10 Å, none at 6.05 Å and none at 6.19 Å", "energy_meV_per_magnetic_atom": 2.0}]}, "ground_state": {"method": "r²SCAN", "program": "dft", "energy_above_hull_meV_per_atom": 0}, "notes_on_the_results": {"notes": ["By their coarse meshes of k-points, the list's energies can be several meV off.", "The magnetic order is undecided, since the lowest states are too close to rank with confidence. One of them has opposed spins and no net moment, and the values are for another.", "This is the lowest state found from ten collinear starts. The list's distances and energies, per Am, are from rougher runs with fewer k-points, on the structure relaxed from parallel spins. With the full k-points, and relaxed only where that promised a gain, the best other state lies 0.1 meV per Am higher. In the rougher runs, an opposed order at +2.2 meV per Am has a gap in r²SCAN that is 0.05 eV wider than parallel spins'. The list leaves out further states, from +1.4 up."]}}